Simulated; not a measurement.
{"formula": "Na3TaF8", "space_group": "C2/c", "property": "Seebeck coefficient against doping and temperature", "of": {"carriers": "electrons"}, "method": {"name": "Boltzmann equation at a constant relaxation time, on HSE06's bands with spin–orbit coupling, as our own script fitted them to its levels and r²SCAN's", "program": "The DFT code and BoltzTraP2 26.3.1", "known_error": "In our only tests with gaps over 1 eV in r²SCAN, on three oxides and TiCoSb, whose gaps reach 2.2 eV, it fell short of all 14 measured coefficients, typically by a third. Our checks add no k-points between the lines that a note describes, so a value can occasionally be off by several times what they show, above all where many bands cross near an edge, as in a supercell."}, "notes": ["Each mass is that of one parabolic band with as many electrons and the same conductivity or Seebeck coefficient.", "The values without an axis are for grains of all orientations side by side. In so low a symmetry the axes are the conductivity's principal ones, which are found anew at each doping and temperature.", "While one sign of carrier conducts, the coefficient depends on how the relaxation time changes with energy, and not on its length. The second set of values has scattering in proportion to the density of states, which in doped crystals missed measurements by more, nearly always falling short, and sometimes had the wrong sign.", "Doping only moves the Fermi level in the static crystal's bands, which is crude at 10²¹ per cm³. Phonon drag and polarons are left out, and whether the crystal can be so doped or so heated isn't calculated.", "The remaining notes are on the crystal's structure and ground state.", "The gap of a halide in r²SCAN is typically 25 to 35% too narrow, by our tests."], "caution": "Some of these results are doubtful; see the notes after them.", "structure": {"cell": {"a": 11.506, "b": 5.336, "c": 11.084, "beta": 120.81}, "sites": [["Na", "4c", 0.25, 0.25, 0], ["Na", "8f", 0.1352, 0.2421, 0.6008], ["Ta", "4e", 0, 0.3164, 0.25], ["F", "8f", 0.0575, 0.4614, 0.9174], ["F", "8f", 0.062, 0.1276, 0.1387], ["F", "8f", 0.1563, 0.1102, 0.3909], ["F", "8f", 0.1676, 0.487, 0.7858]], "relaxed_in": "r²SCAN", "starting_structure": "a measured one from the Crystallography Open Database"}, "values": {"net_doping_per_cm3": [1e+18, 1e+19, 1e+20, 1e+21], "seebeck_coefficient_microvolt_per_K": {"300 K": [-752, -554, -356, -163], "600 K": [-796, -598, -399, -197], "900 K": [-807, -609, -410, -207]}, "seebeck_coefficient_with_scattering_by_density_of_states_microvolt_per_K": {"300 K": [-696, -498, -301, -111], "600 K": [-765, -567, -368, -169], "900 K": [-788, -590, -391, -189]}, "seebeck_coefficient_by_axis_microvolt_per_K": {"best conducting": {"300 K": [-752, -553, -355, -162], "600 K": [-803, -604, -406, -204], "900 K": [-812, -614, -415, -212]}, "second": {"300 K": [-762, -564, -366, -173], "600 K": [-795, -596, -398, -196], "900 K": [-806, -608, -409, -206]}, "third": {"300 K": [-727, -529, -331, -135], "600 K": [-775, -577, -378, -176], "900 K": [-791, -593, -394, -191]}}, "conductivity_over_relaxation_time_1e18_per_ohm_m_s": {"300 K": [0.0019, 0.019, 0.18, 1.6], "600 K": [0.00097, 0.0097, 0.096, 0.86], "900 K": [0.00064, 0.0064, 0.063, 0.58]}, "conductivity_over_relaxation_time_by_axis_1e18_per_ohm_m_s": {"best conducting": {"300 K": [0.0025, 0.025, 0.24, 2.1], "600 K": [0.0013, 0.013, 0.13, 1.2], "900 K": [0.00086, 0.0086, 0.086, 0.79]}, "second": {"300 K": [0.0023, 0.023, 0.23, 2.0], "600 K": [0.0013, 0.013, 0.13, 1.1], "900 K": [0.00083, 0.0083, 0.082, 0.75]}, "third": {"300 K": [0.00085, 0.0085, 0.083, 0.65], "600 K": [0.00036, 0.0036, 0.036, 0.31], "900 K": [0.00022, 0.0022, 0.022, 0.19]}}, "fermi_level_above_the_conduction_band_bottom_eV": {"300 K": [-0.17, -0.11, -0.05, 0.01], "600 K": [-0.41, -0.29, -0.17, -0.04], "900 K": [-0.65, -0.47, -0.29, -0.11]}, "conductivity_mass_in_electron_masses": {"300 K": [15, 15, 15, 18], "600 K": [29, 29, 29, 33], "900 K": [44, 44, 45, 49]}, "seebeck_mass_in_electron_masses": {"300 K": [7.4, 7.4, 7.4, 6.9], "600 K": [5.2, 5.2, 5.2, 4.7], "900 K": [3.8, 3.8, 3.8, 3.4]}, "highest_power_factor_over_relaxation_time_1e10_W_per_m_K2_s": {"300 K": 4.3, "600 K": 3.4, "900 K": 2.5}, "doping_at_that_power_factor_per_cm3": {"300 K": 7e+20, "600 K": 1e+21, "900 K": 1e+21}, "seebeck_coefficient_at_that_power_factor_microvolt_per_K": {"300 K": -188, "600 K": -201, "900 K": -207}, "gap_of_these_bands_eV": 7.24}, "ground_state": {"method": "r²SCAN", "program": "dft", "energy_above_hull_meV_per_atom": 0, "magnetic_order": "none"}, "notes_on_the_results": {"notes": ["The electrons are so heavy that they may hop rather than move in bands, which the calculation assumes.", "The bands are r²SCAN's, corrected by a fit to HSE06's own levels at 36 k-points. Near the edges the fit misses a point that is left out of it by about 3 meV, on average.", "The bands have a gap of 7.24 eV, against a gap of 5.64 eV in r²SCAN with spin–orbit coupling.", "Within 0.3 eV of their bottom, the conduction bands have minima at the zone-boundary point k = (1, 0, 0) (one valley) and at the zone-boundary point k = (1, 0, −0.5) (one valley, 0.04 eV higher). Here k is in the reciprocal axes of the conventional cell. Valleys with a barrier of under 15 meV between them count as one. Where two bands cross, the interpolation can make the crossing look like a valley.", "The sums count the calculated bands' states within 1.2 eV of the band edges, with BoltzTraP2's limit on the Fermi function's argument (fd._FD_XMAX) set to 60. For the second set, our script finds the mean squared velocity at each energy in bins of 0.005 meV, on up to eight randomly shifted k-meshes.", "BoltzTraP2 interpolated the bands from 638 k-points that symmetry leaves distinct, and misses further points near the edges by about 1 meV. The crystal's lattice planes lie up to 9.5 Å apart, so each k-point near a band edge was put on a line of 16 across the zone, at right angles to those planes. As a check, the sums were repeated with lines of half as many, and with a Fourier series that is smoother from one line to the next, each time with other random shifts. That changes the given tables of Seebeck coefficients and conductivities by 3% or less, with a coefficient's size taken as at least 86 μV/K and at most 500.", "The highest power factor is sought among the dopings of 10¹⁷ to 10²¹ per cm³ that give the coefficient the carriers' own sign, and leave the Fermi level within 0.5 eV of the gap. At 900 K it is still rising at one of those limits.", "The remaining notes are on the crystal's structure and ground state.", "Learned potentials relaxed some other structures of this formula and put them higher, and DFT didn't calculate them, so one may still be lower."]}, "run_times": {"this_property": ["r²SCAN+SOC single point with band energies, 3 runs (24 atoms, 50 k-points): from 19 s (bands at 6 k-points) to 32 s (bands at 46 k-points) on 16 vCPUs (AMD EPYC), summing to 82 s.", "Gaussian-process model of a hybrid's correction to the bands, 3 runs: 1 to 2 s each on 4 vCPUs (AMD EPYC), summing to 5 s.", "HSE06+SOC single point with band energies, 3 runs (24 atoms, 12 k-points, light settings): from 48 s (bands at 9 k-points) to 80 s (bands at 12 k-points) on 32 vCPUs (AMD EPYC), summing to 3.2 min.", "r²SCAN+SOC single point with band energies, 8 runs (24 atoms, 50 k-points): from 35 s to 2.0 min (both of those: bands at 75 k-points) on 16 vCPUs (Intel Xeon), summing to 9.7 min.", "BoltzTraP2, band interpolation and Boltzmann transport, 3 runs (24 atoms, 20 bands): from 49 s (326 irreducible k-points) to 57 s (638 irreducible k-points) on 4 vCPUs (Intel Xeon), summing to 2.7 min.", "BoltzTraP2, band interpolation and search for valleys (24 atoms, 20 bands, 46 irreducible k-points): 3 s on 4 vCPUs (Intel Xeon).", "Together these used 4.9 vCPU-hours."]}}